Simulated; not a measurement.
{"formula": "Nb6Mo5Ir", "space_group": "Immm", "property": "optical response and colour of a metal", "method": {"name": "r²SCAN", "program": "dft", "known_error": "In our tests on 21 metals, its reflectance near 633 nm missed the measured one by 4 percentage points in the median, but by 19 to 28 in copper, TiN and AuAl₂, and in an earlier test by 38 in VN."}, "notes": ["The spectrum is that of independent particles, without local fields or spin–orbit coupling. The free electrons' damping isn't calculated, but taken as 0.1 eV. The transitions between bands are smeared by 0.1 eV, and their lifetimes, which would smooth peaks and dips, are left out.", "A reflectance is a flat surface's at normal incidence, and the colour is that of its mirror reflection in daylight. They and ε are means over polarisations. The film is free-standing and has that mean ε, and the sunlight is AM1.5G. The sphere is far smaller than the wavelength, and a value for a range is a mean over photon energy.", "The lowest plasmon is taken as the first energy at which ε₁ rises through zero with an ε₂ under 2, or under 5 if that zero is sharp. The strongest peak of energy loss can lie far higher. Over 8 eV ε₁ often grazes zero, so the plasmon can be many eV wide, and another zero could have counted. Its energy hasn't been tested against measurement."], "values": {"unscreened_plasma_energy_of_free_electrons_eV": 5.68, "least_unscreened_plasma_energy_over_polarisations_eV": 5.52, "polarisation_of_plasmon_and_onset": "none, as they are those of the mean ε", "lowest_plasmon_eV": 11.63, "interband_onset_eV": null, "reflectance_percent": {"450 nm": 56, "550 nm": 60, "633 nm": 65, "650 nm": 65}, "permittivity_at_633_nm": {"ε1": -7.0, "ε2": 31}, "interband_ε2": {"0.5 eV": 113, "0.75 eV": 55, "1 eV": 41, "1.25 eV": 39, "1.5 eV": 39, "2 eV": 30, "3 eV": 22, "5 eV": 19}, "plasmonic_quality_−ε1/ε2_at_633_nm": 0.22, "colour_CIELAB": {"L*": 82, "a*": 2, "b*": 5, "C*": 5}, "sunlight_absorbed_by_an_opaque_piece_percent": 34, "daylight_through_a_10_nm_film_percent": 16, "width_of_hyperbolic_range_eV": 0.0, "absorption_of_a_small_sphere_in_water_um2_per_um3": {"400 to 700 nm": 11, "700 to 1350 nm": 3.5}, "mean_interband_ε2_from_800_to_2500_nm": 51}, "structure": {"cell": {"a": 4.54, "b": 6.418, "c": 13.639}, "sites": [["Nb", "4g", 0, 0.247, 0], ["Nb", "8l", 0, 0.2514, 0.3326], ["Mo", "2b", 0, 0.5, 0.5], ["Mo", "4i", 0, 0, 0.1669], ["Mo", "4j", 0.5, 0, 0.3359], ["Ir", "2c", 0.5, 0.5, 0]], "relaxed_in": "r²SCAN", "starting_structure": "a calculated one from the Alexandria database"}, "ground_state": {"method": "r²SCAN", "program": "dft", "energy_above_hull_meV_per_atom": 0, "magnetic_order": "none"}, "notes_on_the_results": {"notes": ["The free electrons' plasma energy is 5.68 eV (5.5 along a, 6.0 along b and 5.6 along c). The mean ε₁ first rises through zero at 2.84 eV, but with an ε₂ of 22 that is too damped to count as a plasmon. The lowest zero that is sharp, or has little loss, is the plasmon at 11.63 eV.", "The mean ε₂ of the transitions between bands is already over 1 at 0.3 eV, the lowest energy that is looked at, so no onset is given. A clear window, in which it stays under 1 just above the plasmon, is looked for only where the plasmon lies under 5 eV.", "The absorption of a small sphere of it in water has no strong, clear peak between 0.5 and 5 eV, but rises to 27 μm² per μm³ by 5 eV. The sphere's plasmon needs ε₁ near −3.5 and a small ε₂.", "From 2.55 eV to 3.07 eV, ε₁ is negative for one polarisation and positive for another, and that is the widest of several such stretches. But to count as hyperbolic it has to be larger in size than ε₂ in both, and no such range is 0.05 eV wide. Within that stretch it comes nearest at 2.68 eV, where ε is 0.98 + 22i along a, −0.96 + 22i along b and −0.15 + 24i along c."]}, "run_times": {"this_property": ["r²SCAN single point with independent-particle optics (12 atoms, 320 k-points, 160-point k-mesh for the optics, 204 bands, k·p interpolation between the k-points): 3.6 min on 4 vCPUs (AMD EPYC)."]}}